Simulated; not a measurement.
{"formula": "LaTaIr", "space_group": "P4/nmm", "property": "Mössbauer parameters", "of": {"nucleus": "193Ir"}, "method": {"name": "r²SCAN", "program": "dft", "known_error": "These runs use's own PAW data, which differ from the ground state's."}, "notes": ["Spin–orbit coupling is left out, which can move the gradients at and beside Ta and Ir. In our tests it moved some heavy elements' by next to nothing, and Bi's in Bi₂Se₃ by over half."], "values": {"sites": {"Ir": {"isomer_shift_mm_per_s": 2.56, "quadrupole_splitting_mm_per_s": -0.41, "Vzz_1e21_V_per_m2": -2.63, "asymmetry": 0, "Vzz_axis": "along c"}}}, "structure": {"origin_choice": 2, "cell": {"a": 4.559, "c": 6.858}, "sites": [["La", "2c", 0.25, 0.25, 0.3734], ["Ta", "2a", 0.75, 0.25, 0], ["Ir", "2c", 0.25, 0.25, 0.8209]], "relaxed_in": "r²SCAN", "starting_structure": "a calculated one from the Alexandria database"}, "ground_state": {"method": "r²SCAN", "program": "dft", "energy_above_hull_meV_per_atom": 67, "magnetic_order": "none"}, "notes_on_the_results": {"notes": ["The parameters are for atoms at rest. Velocities are for the γ ray of 73 keV. The splitting has the sign of eQVzz, for the ground level's tabulated quadrupole moment Q of +751 mb (Stone, IAEA, INDC(NDS)-0833, 2021).", "At Ir, a coarser mesh of k-points changes the quadrupole splitting by 0.08 mm/s.", "By Löwdin's projections in the DFT code, Ir's d orbitals hold 7.87 electrons, and dxy + dx²−y² − (dxz + dyz)/2 − dz² is −0.15, with z along the axis of Vzz. These counts move charge from anions to cations, so they compare only between sites with like neighbours, and to about 0.03 electron. A positive imbalance makes Vzz more positive, but uneven p orbitals, which aren't counted, often outweigh it.", "The isomer shift is against Ir metal, from the density at the nucleus by a straight line that is fitted to the measured shifts of 7 sites. So few sites make the known error itself unsure, and five of them are complex ions, which we calculated in salts of our own choice."]}, "run_times": {"this_property": ["r²SCAN single point with electric field gradients (6 atoms, 2,704 k-points): 89 s on 4 vCPUs (Intel Xeon).", "r²SCAN single point with electric field gradients on a coarser k-mesh as a check (6 atoms, 1,372 k-points): 59 s on 4 vCPUs (Intel Xeon).", "r²SCAN single point (6 atoms, 640 k-points): 37 s on 4 vCPUs (Intel Xeon).", "Together these used 12 vCPU-minutes."]}}